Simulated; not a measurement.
{"formula": "Pt7Zn3", "space_group": "C2/m", "property": "orbital make-up of the electronic states", "method": {"name": "r²SCAN, with Löwdin's projections of the states", "program": "our DFT code", "known_error": "In our tests on 61 crystals, our DFT code and VASP agreed within 0.05 eV on a centre and 1 point on a share nine times in ten, but another choice of orbitals often changes a share by 10 to 60% of itself, and typically moves a centre by 0.1 eV, or by 0.3 for an early metal's d and 0.7 for a metal's p."}, "notes": ["Our DFT code projects the states on free atoms' orbitals, made orthogonal by Löwdin's method, and our own script averages over energy, so counts and shares are approximate.", "A shell's centre is the mean energy of the middle 80% of its filled states, over all its element's atoms, and its marks are the means around their 10% and 90% points. Its count includes its share of the bonds, so a formally empty shell has one too.", "In our tests against measurement (in arXiv:1505.05245 and arXiv:2007.11150), r²SCAN put the d states of Zn and Cd 1.6 to 3.2 eV too high.", "Energies are from the Fermi level, and states are counted down to −12 eV, or −17 for Zn 3d. A shell may have gaps between its marks, so its centre is a mean and needn't be a level. Weight in a distant band can pull a mark far out, and the centre too.", "Densities of states are of both spins, and are converged to about 5%, except beside narrow peaks and in dips. Those at the Fermi level are averaged over about 0.1 eV, so beside a steep edge they take in its tail.", "The rest of the states lies in shells that aren't named, such as most elements' outer s, or in no orbital, as between the atoms. Most metals' empty p shells aren't projected on, so their neighbours' counts and shares take in part of that weight.", "These states are calculated without spin–orbit coupling, which would split Pt 5d."], "structure": {"cell": {"a": 14.013, "b": 3.935, "c": 5.494, "beta": 104.07}, "sites": [["Pt", "2a", 0, 0, 0], ["Pt", "4i", 0.2026, 0, 0.6108], ["Pt", "4i", 0.3947, 0, 0.1904], ["Pt", "4i", 0.4017, 0, 0.6926], ["Zn", "2c", 0, 0, 0.5], ["Zn", "4i", 0.1966, 0, 0.1065]], "relaxed_in": "r²SCAN", "starting_structure": "a calculated one from the Alexandria database"}, "values": {"filled_shells": {"Pt 5d": {"electrons_per_atom": 9.1, "centre_eV": -3.31, "lower_mark_eV": -6.0, "upper_mark_eV": -1.0}, "Zn 3d": {"electrons_per_atom": 10.0, "centre_eV": -7.21, "lower_mark_eV": -7.6, "upper_mark_eV": -6.0}}, "states_at_the_fermi_level_per_eV_per_atom": 0.62, "mean_states_per_eV_per_atom_in_ranges_from_the_fermi_level": {"−1.5 to 0 eV": 0.88, "−0.3 to 0 eV": 0.56, "0 to 0.3 eV": 0.63, "0 to 1.5 eV": 0.33}, "shares_at_the_fermi_level_percent": {"Pt 5d": 84, "the rest": 16}, "states_at_the_fermi_level_per_eV_per_atom_of_its_element": {"Pt 5d": 0.75, "Zn 3d": 0.01}}, "ground_state": {"method": "r²SCAN", "program": "our DFT code", "energy_above_hull_meV_per_atom": 7, "magnetic_order": "none"}, "notes_on_the_results": {"notes": ["Within 1.5 eV of the Fermi level the density of states, per eV and atom and averaged over about 0.1 eV, is highest (1.36) at the lower end of that range. Within 1.5 eV of the Fermi level it is lowest (0.20) at +1.30 eV."]}, "run_times": {"this_property": ["Our DFT code, r²SCAN single point with density of states (10 atoms, 567 k-points, 3,757-point k-mesh for the density of states): 80 s on 16 vCPUs (AMD EPYC)."]}}